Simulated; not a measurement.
{"formula": "Zr2Sn", "space_group": "Pnma", "property": "surface energy and work function", "of": {"face": "(0 0 1)", "termination": "Zr, with Sn at 0.90 Å beneath it as cut"}, "method": {"name": "r²SCAN on a slab", "program": "dft", "known_error": "In our r²SCAN tests, work functions were 0.2 eV too low on average and up to 0.7 (37 faces of 16 crystals), and five elements' mean surface energies within 21% of measurement; compounds' are untested."}, "notes": ["The surface stress is rough: in our test on one face of a metal, it went from 0.8 to 1.9 N/m with the mesh and the thickness.", "The slab is bare and stoichiometric. A learned potential (PET-OMat) chose its cut and starting positions, from which r²SCAN relaxed it. A reconstruction may have been missed, and no other thickness was tried.", "The values leave out spin–orbit coupling."], "structure": {"cell": {"a": 5.998, "b": 4.844, "c": 9.225}, "sites": [["Zr", "4c", 0.1105, 0.25, 0.1963], ["Zr", "4c", 0.1506, 0.25, 0.5363], ["Sn", "4c", 0.1733, 0.25, 0.8662]], "relaxed_in": "r²SCAN", "starting_structure": "a calculated one from the Alexandria database", "slab": {"atoms": 24, "thickness_A": 18.4, "surface_cell": {"a": 4.84, "b": 6.0, "gamma": 90.0}}}, "values": {"surface_energy_J_per_m2": 1.84, "work_function_eV": 3.54, "tensile_surface_stress_averaged_over_directions_N_per_m": 1.8, "outer_atoms_move_out_from_slab_middle_A": {"Zr": -0.38}}, "ground_state": {"method": "r²SCAN", "program": "dft", "energy_above_hull_meV_per_atom": 35, "magnetic_order": "none"}, "notes_on_the_results": {"notes": ["The cut breaks 20.6 Zr–Sn (3.07 Å) and 20.6 Zr–Zr (3.09 to 3.50 Å) bonds per nm², for the two new faces together.", "Another cut of this face gives 1.77 J/m²."]}, "run_times": {"this_property": ["The learned potential PET-OMat, first guess at the structure, which DFT may not use (12 atoms): 8 s on 4 vCPUs (AMD EPYC).", "The learned potential PET-OMat, screening and relaxations of candidate slabs, 3 runs (at most 112 atoms): from 32 s (1 face) to 4.1 min (15 faces) on 16 vCPUs (AMD EPYC), summing to 5.4 min.", "r²SCAN relaxation in a fixed cell, 4 runs (cell with vacuum, 6 steps): from 42 s (24 atoms, 56 k-points) to 88 s (24 atoms, 32 k-points) on 16 vCPUs, summing to 4.2 min.", "r²SCAN single point, 7 runs: from 13 s (12 atoms, 792 k-points) to 2.4 min (48 atoms, 30 k-points, cell with vacuum) on 16 vCPUs, summing to 6.7 min.", "Together these used 4.3 vCPU-hours.", "These runs were for 4 cuts of its faces together."]}}